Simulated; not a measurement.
{"title": "The residual resistivity of CoSi2 (fluorite) with Cl on sites of Co, 5.8 for each 100 of all its sites, which is 17% of its Co sites", "composition, at.%": {"Co": 27.5, "Si": 66.7, "Cl": 5.8}, "the perfect crystal": "CoSi2 (fluorite), Fm-3m (225)", "series": ["The residual resistivity of CoSi2 (fluorite) with Cl on sites of Co", "The residual resistivity of CoSi2 (fluorite) with defects, about 6 for each 100 of all the crystal's sites", "The residual resistivity of silicides with Cl on sites of the other element, about 6 for each 100 of all the crystal's sites"], "method": "The Kubo–Greenwood formula, summed by our own script on the levels and velocities of plane-wave PAW DFT in VASP 6.6.1, in r²SCAN, PBEsol and LDA, all on structures that PBEsol relaxed at 400 eV on 2×2×2 k-points. Each method has one self-consistent run on each cell, on 8 other inequivalent k-points, at 400 eV, with a Gaussian smearing of 0.1 eV and the PBE PAW datasets Si, Cl and Co. These cells have no spin, since PBEsol, begun with parallel moments, had kept none over 0.15 μB by the end of its relaxation, though its iterations can lose weak ones. A periodic cell conducts perfectly by itself, so each one's conductivity, as a mean over directions, was summed with an added scattering rate η of 0.1 to 0.5 eV (a Lorentzian's half width), and fitted to 1/(ρ + aη) + cη. The result is the cells' mean ρ, and the extrapolation is our own. The atoms are at rest, so it leaves out phonons, as well as grain boundaries, surfaces, spin–orbit coupling and localisation beyond the cell.", "structures found by": "Three supercells of different shapes each had 69 Co and 138 Si sites. In each, 12 random Co atoms were replaced by Cl. Each cell was shaken and relaxed on the learned potential PET-MAD, and PBEsol then relaxed its atoms and its cell. The disorder is frozen in, and wasn't annealed. We didn't calculate whether the crystal would hold so much, or would hold it in this form, so a real film may instead have other defects, clusters or a second phase.", "our tests": "We compared about 680 of our results with about 3 defects for each 100 sites, in PBEsol, with the dilute limit by another method and program, which they needn't match exactly. In hosts with ample carriers, about 530 defects with no spin gave a median of 0.99 times that limit, with four fifths between 0.78 and 1.22 times, and all between 0.3 and 2.5. Another 70 weak scatterers, whose limit is under 5 µΩ·cm, gave 0.8 to 2.3 times, and 34 that were run with spin 0.2 to 1.9. In semimetals and other hosts with few carriers, 46 gave 0.1 to 3.3 times. That leaves out the cases that we call unresolved and ten whose guests lay in another place, and no larger amount was compared. The functionals share these errors, so their spread is no bound on them.", "lab check": "This method narrowly passed its lab check on crystals. r²SCAN (or PBEsol, for three with moments) was off by a factor of 1.32 on average, where our limit for passing is 1.35, against the measured residual resistivities of 21 crystals with 2 to 26% of vacancies or solutes. It gave 0.6 to 1.3 times the measured value, but 3.5 times for one nitride whose perfect crystal is unstable. It put in the right order all ten pairs that differ only in amount, and whose measured values differ by over 20%. None had interstitials or exchanged atoms, and none was of NiAl, TiN, Ru, Mo, Rh or Ir.", "doubts": ["Some of these results are doubtful; see the notes after them."], "results": {"r²SCAN": {"the residual resistivity, in µΩ·cm": 224, "the same from each cell alone, µΩ·cm": [184, 310, 178], "the same from η of 0.2 to 0.6 eV, µΩ·cm": 228, "the same for the perfect crystal, which should give zero, µΩ·cm": 0.3, "states at the Fermi level, per eV and atom": 0.2, "the perfect crystal's states there": 0.31}, "PBEsol": {"the residual resistivity, in µΩ·cm": 204, "the same from each cell alone, µΩ·cm": [180, 261, 170], "the same from η of 0.2 to 0.6 eV, µΩ·cm": 209, "the same for the perfect crystal, which should give zero, µΩ·cm": 0.4, "states at the Fermi level, per eV and atom": 0.23, "the perfect crystal's states there": 0.34}, "LDA": {"the residual resistivity, in µΩ·cm": 199, "the same from each cell alone, µΩ·cm": [179, 252, 168], "the same from η of 0.2 to 0.6 eV, µΩ·cm": 204, "the same for the perfect crystal, which should give zero, µΩ·cm": 0.4, "states at the Fermi level, per eV and atom": 0.23, "the perfect crystal's states there": 0.34}}, "the methods' range, as % of their mean": 12, "the resistivity over the number of defects for each 100 of all the sites, µΩ·cm": {"r²SCAN": 39, "PBEsol": 35, "LDA": 34}, "each element's rough share of the states at the Fermi level within the atoms' spheres, in r²SCAN, %": {"Co": 67, "Si": 30, "Cl": 3}, "the relaxed cells, in PBEsol": {"density, g/cm³": 4.6, "the perfect crystal's density, g/cm³": 5.09, "swelling over the perfect crystal with as many sites, % by volume (unsure by 0.5 points or more)": 6.8, "the largest principal strain of any cell against the perfect crystal, at equal volumes, % (unsure by up to 2 points)": 2.5, "rms move of the atoms from their sites, Å": 0.37, "shortest and typical distance from an atom of the first element to the nearest of the second, Å": {"Cl–Cl": [2.69, 4.0], "Cl–Co": [2.28, 3.25], "Cl–Si": [2.1, 2.21], "Co–Co": [3.52, 3.74], "Co–Si": [2.17, 2.23], "Si–Si": [2.31, 2.5]}}, "the first cell": {"vectors, Å": [[5.495, -8.049, 8.152], [-10.985, -8.024, -2.695], [8.285, -8.048, -10.896]], "atoms, Å": [["Si", 1.5, -14.64, -9.51], ["Si", 4.14, -11.92, -6.74], ["Si", 3.86, -12.02, -9.27], ["Si", 7.16, -9.41, -6.7], ["Si", 7.52, -9.77, -9.92], ["Si", -1.15, -14.93, -9.29], ["Si", 1.86, -17.35, -7.17], ["Si", 4.17, -14.67, -4.03], ["Si", 4.3, -14.47, -6.72], ["Si", 6.89, -11.96, -4.17], ["Si", 6.98, -11.94, -6.75], ["Si", -1.44, -17.31, -7.02], ["Si", -1.2, -17.43, -9.5], ["Si", 1.84, -14.85, -7.15], ["Si", 4.18, -17.32, -4.01], ["Si", 6.8, -14.71, -1.38], ["Si", 6.86, -14.65, -4.1], ["Si", 9.66, -12.13, -1.44], ["Si", 9.76, -12.04, -4.1], ["Si", 1.69, -17.62, -3.78], ["Si", 6.7, -17.36, -1.33], ["Si", 4.17, -7.0, -7.19], ["Si", 9.46, -14.72, -1.48], ["Si", 1.4, -20.18, -1.44], ["Si", 1.21, -19.97, -4.3], ["Si", 4.1, -17.38, -1.34], ["Si", -1.15, -11.95, -9.39], ["Si", 1.39, -9.17, -6.81], ["Si", -1.4, -14.91, -6.68], ["Si", 1.5, -11.96, -4.26], ["Si", 1.42, -12.08, -6.76], ["Si", 4.02, -9.34, -4.15], ["Si", 3.93, -9.35, -6.67], ["Si", -4.3, -14.86, -6.42], ["Si", 6.58, -6.68, -7.09], ["Si", -1.03, -11.78, -6.96], ["Si", 1.6, -14.52, -3.87], ["Si", 4.02, -12.15, -1.53], ["Si", 4.19, -11.99, -4.15], ["Si", 7.41, -8.9, -1.88], ["Si", 6.95, -9.34, -4.21], ["Si", -1.52, -14.6, -4.03], ["Si", 1.39, -17.41, -1.31], ["Si", 4.09, -14.71, 1.33], ["Si", 4.17, -14.7, -1.36], ["Si", 7.06, -12.27, 1.6], ["Si", 7.17, -12.2, -1.66], ["Si", -1.3, -17.41, -1.27], ["Si", -1.4, -17.62, -3.84], ["Si", 1.37, -14.77, -1.3], ["Si", 6.8, -14.69, 1.33], ["Si", -7.22, -11.81, -6.53], ["Si", 9.42, -11.88, 1.15], ["Si", 1.35, -17.43, 1.29], ["Si", -4.23, -11.92, -6.84], ["Si", -1.26, -9.2, -4.34], ["Si", -1.39, -9.32, -6.89], ["Si", 1.26, -6.59, -4.09], ["Si", -0.86, -11.58, -3.82], ["Si", 1.4, -9.14, -1.69], ["Si", 1.42, -9.2, -4.19], ["Si", 3.71, -6.69, -1.21], ["Si", 4.14, -7.01, -3.6], ["Si", -4.87, -12.52, -4.54], ["Si", -1.33, -14.76, -1.33], ["Si", 1.5, -12.23, 1.56], ["Si", 1.57, -12.28, -1.67], ["Si", 3.91, -9.4, 1.51], ["Si", 3.49, -9.91, -0.86], ["Si", -4.16, -14.79, -1.34], ["Si", -3.93, -14.59, -3.93], ["Si", -1.47, -12.16, -1.39], ["Si", 1.37, -14.75, 1.32], ["Si", 4.06, -12.02, 4.08], ["Si", 3.94, -12.05, 1.5], ["Si", 6.85, -9.37, 4.1], ["Si", 7.05, -9.21, 1.53], ["Si", -1.37, -14.77, 1.33], ["Si", 1.25, -3.97, -4.04], ["Si", -6.92, -9.35, -4.08], ["Si", -1.41, -17.33, 1.34], ["Si", -4.14, -6.67, -4.17], ["Si", -4.32, -9.18, -4.31], ["Si", -1.39, -6.58, -1.49], ["Si", -1.44, -6.63, -4.19], ["Si", 1.33, -3.94, -1.29], ["Si", -4.43, -12.34, -1.14], ["Si", -1.02, -9.8, 1.96], ["Si", -1.73, -9.67, -2.02], ["Si", 1.32, -6.66, 1.46], ["Si", 1.21, -6.64, -1.34], ["Si", -6.92, -12.09, -1.31], ["Si", -7.09, -12.06, -3.94], ["Si", -4.14, -9.26, -1.35], ["Si", -1.59, -12.21, 1.6], ["Si", 1.35, -9.32, 4.21], ["Si", 1.31, -9.24, 1.73], ["Si", 4.1, -6.75, 4.11], ["Si", 3.96, -6.81, 1.4], ["Si", -4.12, -12.2, 1.44], ["Si", -1.35, -14.74, 4.07], ["Si", -4.38, -4.18, -1.61], ["Si", 1.26, -12.03, 4.1], ["Si", 4.38, -9.18, 6.69], ["Si", 4.06, -9.38, 4.13], ["Si", -4.07, -14.72, 4.05], ["Si", -4.17, -14.79, 1.36], ["Si", -1.36, -12.12, 4.16], ["Si", -9.53, -9.33, -4.07], ["Si", -6.76, -6.68, -1.37], ["Si", -6.8, -9.37, -1.38], ["Si", -3.57, -6.07, 0.87], ["Si", -4.06, -6.73, -1.42], ["Si", 7.22, -12.04, -9.33], ["Si", -1.19, -4.15, -1.58], ["Si", -9.39, -9.37, -1.24], ["Si", -4.58, -9.86, 1.86], ["Si", 6.87, -14.58, -6.7], ["Si", -1.22, -6.43, 1.6], ["Si", 9.76, -12.08, -6.75], ["Si", 1.46, -4.04, 1.42], ["Si", 1.39, -17.52, -9.65], ["Si", 4.12, -20.22, -6.75], ["Si", 6.78, -17.37, -4.08], ["Si", -1.47, -9.28, 4.26], ["Si", 9.61, -14.68, -4.09], ["Si", 1.4, -6.65, 4.2], ["Si", 1.43, -20.12, -6.82], ["Si", -6.87, -12.08, 1.38], ["Si", 4.25, -17.56, -6.56], ["Si", 6.9, -20.07, -4.04], ["Si", 3.6, -9.58, -9.75], ["Si", 9.38, -17.22, -4.22], ["Si", 12.4, -14.83, -1.42], ["Si", 12.45, -14.72, -4.08], ["Si", 4.4, -19.92, -4.28], ["Si", -0.99, -14.93, -12.4], ["Si", 1.36, -12.07, -9.49], ["Cl", -2.82, -3.1, -0.45], ["Cl", -3.68, -7.97, 1.87], ["Cl", -2.39, -13.28, -11.09], ["Cl", 5.64, -9.14, -9.01], ["Cl", 0.32, -16.38, -5.0], ["Cl", -5.94, -13.05, -8.05], ["Cl", -2.36, -12.35, -5.34], ["Cl", 5.33, -8.82, -1.24], ["Cl", 6.12, -11.08, -0.01], ["Cl", -3.56, -11.43, -3.01], ["Cl", 0.35, -11.1, -0.2], ["Cl", -1.47, -8.8, 0.11], ["Co", 0.15, -16.02, -10.78], ["Co", 2.8, -13.36, -10.89], ["Co", 0.14, -18.67, -8.11], ["Co", 5.55, -13.09, -8.14], ["Co", 8.48, -10.66, -8.06], ["Co", 2.79, -18.81, -5.37], ["Co", 5.43, -15.98, -5.44], ["Co", 8.3, -13.3, -5.4], ["Co", 5.49, -18.76, -2.7], ["Co", 8.14, -16.03, -2.77], ["Co", 11.05, -13.52, -2.66], ["Co", -3.04, -15.68, -8.24], ["Co", -0.03, -13.46, -8.03], ["Co", 2.61, -10.65, -8.06], ["Co", 2.76, -13.41, -5.45], ["Co", 5.53, -10.54, -5.48], ["Co", 0.07, -18.86, -2.69], ["Co", 2.79, -16.03, -2.64], ["Co", 5.54, -13.28, -2.75], ["Co", 8.39, -10.66, -2.82], ["Co", 5.46, -16.01, -0.01], ["Co", 8.29, -13.42, -0.03], ["Co", -2.77, -10.87, -8.25], ["Co", 0.16, -10.54, -5.52], ["Co", 2.75, -7.78, -5.42], ["Co", -2.64, -16.12, -2.68], ["Co", -0.05, -13.36, -2.8], ["Co", 2.7, -10.69, -2.84], ["Co", 0.03, -16.08, -0.02], ["Co", 2.78, -13.37, -0.02], ["Co", 5.42, -13.31, 2.68], ["Co", 8.21, -10.69, 2.71], ["Co", -5.59, -10.66, -5.5], ["Co", -2.78, -8.08, -5.53], ["Co", -5.69, -13.62, -2.7], ["Co", -0.13, -8.0, -2.77], ["Co", 2.6, -5.31, -2.69], ["Co", -2.75, -13.37, -0.03], ["Co", 2.43, -8.15, 0.08], ["Co", -2.74, -16.04, 2.7], ["Co", -0.02, -13.4, 2.67], ["Co", 2.61, -10.72, 2.85], ["Co", 5.44, -8.12, 2.65], ["Co", 5.49, -10.67, 5.44], ["Co", -8.23, -10.68, -2.65], ["Co", -5.47, -8.06, -2.76], ["Co", -2.81, -5.37, -2.81], ["Co", -5.42, -10.71, -0.02], ["Co", -0.04, -5.33, 0.0], ["Co", -5.51, -13.43, 2.74], ["Co", -2.83, -10.83, 2.9], ["Co", -0.09, -7.88, 2.95], ["Co", 2.76, -5.39, 2.77], ["Co", -2.69, -13.42, 5.48], ["Co", -0.09, -10.67, 5.46], ["Co", 2.74, -8.06, 5.58], ["Co", -2.56, -16.0, -13.52]]}, "notes_on_the_results": {"doubts": ["In r²SCAN the cells differ so much that the value is over 15% unsure.", "In the relaxation up to 19 of a cell's atoms on sites moved by over 0.6 Å, so many of its defects may have changed their form, and the name says only how they began.", "A relaxation stopped early, with forces of up to 0.22 eV/Å and pressures of up to 0.5 GPa."]}, "run_times": ["relaxations with the learned potential PET-MAD, and not DFT, 4 runs (207 atoms): 48 to 114 s each on 4 vCPUs (AMD EPYC, Intel Xeon).", "PBEsol test for moments, in VASP, 4 runs (207 atoms): 1,635 to 2,095 s each on 32 vCPUs (AMD EPYC, Intel Xeon).", "PBEsol relaxation, in VASP, 9 runs (207 atoms): 724 to 6,234 s each on 32 vCPUs (AMD EPYC, Intel Xeon).", "r²SCAN single point with optical matrix elements, in VASP, 6 runs (207 atoms): 1,661 to 4,541 s each on 32 vCPUs (AMD EPYC, Intel Xeon).", "PBEsol single point with optical matrix elements, in VASP, 6 runs (207 atoms): 1,045 to 3,178 s each on 32 vCPUs (AMD EPYC, Intel Xeon).", "LDA single point with optical matrix elements, in VASP, 6 runs (207 atoms): 1,240 to 4,764 s each on 32 vCPUs (AMD EPYC, Intel Xeon)."]}